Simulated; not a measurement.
{"formula": "MgMnS2", "space_group": "R3m", "property": "dielectric response", "method": {"name": "r²SCAN finite displacements for the vibrations and the Born charges, by forces and Berry phases, and HSE06 perturbation theory for the electronic permittivity, at 0 K, in its magnetic order and averaged over that order's domains", "program": "dft", "known_error": "In our tests of this method on magnetic insulators in which HSE06 gave a value, most of them with a U, the electronic permittivity was typically 5% from the measured one (12 crystals, whose mean errors reached 10%), and the static one typically 7% (15, many measured at room temperature, whose mean errors reached 21%)."}, "notes": ["Perturbation theory here doesn't take r²SCAN with spin, so the electronic permittivity is HSE06's, on the same structure.", "The indices and the reflectance, at normal incidence, hold well below the gap and above the vibrations, and the polarisability is by Clausius and Mossotti's relation. A single permittivity is a mean over directions, and the single index and the reflectance follow from the mean electronic permittivity. The principal indices are listed lowest first, and the birefringence is their spread.", "Tensors have x along a and y in the plane of a and b, and a Born tensor is that of the atom at its site's listed position, with a row for each direction of the field. An element's sites are numbered in the structure's order.", "The listed frequencies are harmonic, at Γ and transverse, with each degenerate set given once. Stability away from Γ wasn't calculated.", "The static permittivity is for a cell that keeps its shape, so it leaves out any part from a piezoelectric strain.", "The remaining notes are on the crystal's structure and ground state.", "r²SCAN can choose the wrong magnetic order, or give one to a crystal that really has none."], "caution": "The crystal's structure or ground state is in some doubt; see the notes after the results.", "values": {"static_permittivity": 6.87, "electronic_permittivity": 4.3, "ionic_permittivity": 2.57, "refractive_index": 2.07, "principal_refractive_indices": [2.058, 2.083, 2.083], "birefringence": 0.025, "reflectance_below_the_gap": 0.122, "electronic_polarisability_Å3_per_formula_unit": 11.1, "static_permittivity_tensor": [[6.89, 0, 0], [0, 6.89, 0], [0, 0, 6.83]], "electronic_permittivity_tensor": [[4.34, 0, 0], [0, 4.34, 0], [0, 0, 4.23]], "born_charges_e": [{"site": "Mg", "mean": 1.97, "tensor": [[1.88, 0, 0], [0, 1.88, 0], [0, 0, 2.14]]}, {"site": "Mn", "mean": 1.82, "tensor": [[1.92, 0, 0], [0, 1.92, 0], [0, 0, 1.63]]}, {"site": "S1", "mean": -1.86, "tensor": [[-1.77, 0, 0], [0, -1.77, 0], [0, 0, -2.05]]}, {"site": "S2", "mean": -1.92, "tensor": [[-2.03, 0, 0], [0, -2.03, 0], [0, 0, -1.71]]}], "infrared_active_frequencies_cm-1": [75, 231, 278, 299, 333, 346], "permittivity_that_each_adds": [0.0, 0.08, 0.95, 0.29, 0.5, 0.75], "other_optical_frequencies_cm-1": [], "highest_polar_longitudinal_frequency_cm-1": 405}, "structure": {"cell": {"a": 3.968, "c": 19.458}, "sites": [["Mg", "3a", 0, 0, 0], ["Mn", "3a", 0, 0, 0.5], ["S", "3a", 0, 0, 0.3757], ["S", "3a", 0, 0, 0.8737]], "relaxed_in": "r²SCAN", "starting_structure": "a calculated one from the Alexandria database"}, "ground_state": {"method": "r²SCAN", "program": "dft", "energy_above_hull_meV_per_atom": 27, "magnetic_order": "antiferromagnetic"}, "notes_on_the_results": {"notes": ["Of the 2.57 that the ions add to the mean permittivity, 0.95 comes from the vibration at 278 cm⁻¹ (kinetic energy 65% S and 35% Mn), 0.75 from that at 346 cm⁻¹ (56% Mg and 44% S) and 0.50 from that at 333 cm⁻¹ (66% Mg and 34% S). The polar vibrations' mean frequency, weighted by what each adds and taken over inverse squares, is 307 cm⁻¹. That leaves out those under 278 cm⁻¹, which together add only 0.08.", "The lowest optical vibration's kinetic energy is 46% S, 27% Mn and 27% Mg, and the highest one's 56% Mg and 44% S.", "For comparison, the crystal was relaxed again and calculated wholly in PBEsol, with a U of 3.9 eV on Mn. Its volume there is 1.0% larger. Its gap on the k-mesh is then 2.72 eV. That gives a mean electronic permittivity of 4.71 and a static one of 7.24, with the lowest vibration at 69 cm⁻¹. That relaxation, and any run in PBEsol with phonons or Berry phases, count in this record's times, but not in its values.", "The remaining notes are on the crystal's structure and ground state.", "A non-collinear magnetic order, of which none was calculated, is likely to be lower.", "In its magnetic order, a distortion shifts atoms by up to 0.02 Å, which is averaged out in the structure that is given.", "Without a U, the gap in r²SCAN of a compound with moments on an open d shell can be several times too narrow."]}, "run_times": {"this_property": ["r²SCAN finite-difference Γ-point phonons with their ground state (16 atoms, 40 k-points, spin-polarised): 3.6 min on 16 vCPUs (AMD EPYC).", "r²SCAN single point with Berry-phase polarisation, 25 runs (16 atoms, 100 k-points, spin-polarised): 17 to 60 s each on 16 vCPUs, summing to 16 min.", "HSE06 single point (16 atoms, 16 k-points, spin-polarised): 55 s on 16 vCPUs (Intel Xeon).", "HSE06 DFPT permittivity and Born charges with their ground state (16 atoms, 16 k-points, further k-points of its own for the field's response, spin-polarised): 4.8 min on 32 vCPUs (Intel Xeon).", "PBEsol+U single point (16 atoms, 36 k-points, spin-polarised): 27 s on 4 vCPUs (Intel Xeon).", "PBEsol+U single point (16 atoms, 120 k-points, spin-polarised): 21 s on 16 vCPUs (Intel Xeon).", "PBEsol+U relaxation (16 atoms, 36 k-points, spin-polarised, 4 steps): 20 s on 16 vCPUs (Intel Xeon).", "PBEsol+U single point with band energies, 2 runs (16 atoms, 120 k-points, spin-polarised): 17 s (bands at 18 k-points) and 61 s (bands at 76 k-points) on 16 vCPUs (Intel Xeon).", "PBEsol+U DFPT Γ-point phonons, permittivity and Born charges with their ground state (16 atoms, 40 k-points, further k-points of its own for the field's response, spin-polarised): 2.0 min on 16 vCPUs (Intel Xeon).", "Together these used 9.2 vCPU-hours."]}}